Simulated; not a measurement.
{"formula": "Bi4V2O11", "space_group": "P2_1/c", "property": "relaxed structure and formation energy", "method": {"name": "r²SCAN", "program": "dft", "known_error": "On oxides and halides in our tests, it missed measured formation enthalpies by 0.07 eV per atom and volumes by 1% on average. Its competing phases and elements may have used any of our builds. Put on one zero, their energies agreed within 0.13 meV per atom in nine of ten, but about one magnetic run in fifty ended in another state."}, "notes": ["The values with spin–orbit coupling rest on a further run, with no atom moved. All the others leave it out. In our tests on four compounds of Pb, formation energies lay 0.12 eV per atom below measured enthalpies on average without the coupling, and 0.03 below with it.", "The hull is built from a list of measured and predicted phases of these elements, in the same method. Most of those were relaxed by a learned potential and then loosely by DFT, which in a few left the potential's cell as it was.", "In our tests the cohesive energies of 22 transition metals missed by 0.4 eV per atom on average, and a compound carries its elements' errors in proportion.", "Without spin–orbit coupling, which lowers free atoms of Tl, Pb, Bi and Po, the cohesive energy is too high.", "A label such as Bi1 counts that element's sites, in the structure's order.", "The formation energy is relative to rhombohedral Bi, bcc V and O₂ molecules."], "caution": "Some of these results are doubtful; see the notes after them.", "values": {"formation_energy_eV_per_atom": -1.881, "energy_above_hull_meV_per_atom": 6, "cohesive_energy_eV_per_atom": 4.81, "band_gap_eV": 2.67, "gap_is_direct": false, "least_direct_gap_eV": 2.7, "density_g_per_cm3": 7.53, "volume_Å3_per_atom": 14.45, "magnetic_order": "none", "formation_energy_with_spin_orbit_eV_per_atom": -1.766, "band_gap_with_spin_orbit_eV": 2.61, "least_direct_gap_with_spin_orbit_eV": 2.63, "dimensions_of_bonding": 3, "is_polar": false, "nearest_neighbours_Å": {"V–O": 1.66, "Bi–O": 2.18}, "neighbours": {"Bi1 and Bi2": "7 O at 2.18 to 2.87 Å [more O from 3.31 Å]", "V": "4 O at 1.66 to 1.79 Å [VO₄ tetrahedron, angles 103 to 119°]", "O1": "2 V at 1.79 Å (180° apart)", "O2": "1 V at 1.66 Å and 2 Bi at 2.57 and 2.83 Å", "O3": "1 V at 1.70 Å and 2 Bi at 2.42 and 2.50 Å", "O4": "1 V at 1.72 Å and 2 Bi at 2.36 and 2.87 Å", "O5 and O6": "4 Bi at 2.18 to 2.58 Å"}, "shortest_distances_of_other_pairs_Å": {"V–V": 3.58, "Bi–V": 3.67, "Bi–Bi": 3.68}, "lowest_mixture_of_other_formulas": [{"formula": "BiVO4", "space_group": "I4_1/a", "share_of_atoms": 0.642, "formation_energy_eV_per_atom": -2.116, "structure_is_from": "the Materials Project"}, {"formula": "Bi24V2O41", "space_group": "P222", "share_of_atoms": 0.358, "formation_energy_eV_per_atom": -1.446, "structure_is_from": "the Materials Project"}], "energy_above_that_mixture_meV_per_atom": -4}, "structure": {"cell": {"a": 8.013, "b": 11.344, "c": 5.701, "beta": 108.53}, "sites": [["Bi", "4e", 0.3385, 0.1267, 0.4814], ["Bi", "4e", 0.339, 0.6256, 0.3877], ["V", "4e", 0.0184, 0.6139, 0.7243], ["O", "2a", 0, 0, 0], ["O", "4e", 0.1136, 0.7256, 0.629], ["O", "4e", 0.1632, 0.5551, 0.9838], ["O", "4e", 0.1884, 0.1523, 0.774], ["O", "4e", 0.4924, 0.7465, 0.241], ["O", "4e", 0.4946, 0.5059, 0.7468]], "relaxed_in": "r²SCAN", "before_relaxation": {"source": "a calculated one from the Materials Project", "space_group": "P2_1", "cell": {"a": 5.716, "b": 11.33, "c": 8.138, "beta": 109.18}, "sites": [["Bi", "2a", 0.0988, 0, 0.3309], ["Bi", "2a", 0.2431, 0.5059, 0.345], ["Bi", "2a", 0.2995, 0.2507, 0.6536], ["Bi", "2a", 0.348, 0.7596, 0.6625], ["V", "2a", 0.0097, 0.2658, 0.0229], ["V", "2a", 0.4192, 0.0123, 0.003], ["O", "2a", 0.0096, 0.6313, 0.5014], ["O", "2a", 0.026, 0.3808, 0.4874], ["O", "2a", 0.0391, 0.7737, 0.2001], ["O", "2a", 0.1556, 0.6641, 0.9065], ["O", "2a", 0.1978, 0.8971, 0.9632], ["O", "2a", 0.2572, 0.3365, 0.1837], ["O", "2a", 0.2827, 0.1374, 0.0533], ["O", "2a", 0.3421, 0.4643, 0.8153], ["O", "2a", 0.459, 0.8906, 0.4882], ["O", "2a", 0.464, 0.0413, 0.805], ["O", "2a", 0.4703, 0.141, 0.4771]]}}, "notes_on_the_results": {"notes": ["DFT reaches this structure both by itself and after a learned potential has taken the relaxation's first steps. No distortion of lower symmetry was looked for, except any that an order of spins or orbitals brings, so the crystal may be unstable against one.", "The crystal's relaxation began in space group P2_1 with 34 atoms in the primitive cell, and ended within 0.03 Å of the higher symmetry of space group P2_1/c.", "Through its 7 O, each Bi shares edges with 7 Bi, and corners with 1 Bi and 3 V. Through its 4 O, V shares corners with 6 Bi and 1 V (V–O–V 180°).", "Such an estimate is often off by about 10 meV per atom. The estimate rests on a structure that a learned potential relaxed, and DFT didn't.", "Another structure of this formula, one from Alexandria in space group P-1, lies 6 meV per atom above the crystal.", "No moments survive from a start with parallel spins.", "The band gap is indirect, from a point near k = (0, 0.11, 0.42) to Γ. The least direct gap lies at Γ. Here k is in the reciprocal axes of the conventional cell.", "Without spin–orbit coupling, a wide gap in r²SCAN of an oxide of Bi is typically within about 10% of the measured edge of absorption."]}, "run_times": {"relaxation_and_ground_state": ["The learned potential PET-OMat, first guess at the structure, which DFT may not use (34 atoms): 10 s on 4 vCPUs (AMD EPYC).", "r²SCAN single point, 3 runs (34 atoms): from 27 s (12 k-points) to 2.0 min (24 k-points, spin-polarised) on 4 vCPUs (Intel Xeon), summing to 3.8 min.", "r²SCAN relaxation, 3 runs (34 atoms): from 81 s (12 k-points, 11 steps) to 2.6 min (24 k-points, 9 steps) on 4 vCPUs (Intel Xeon 6975P-C), summing to 5.6 min.", "r²SCAN relaxation (34 atoms, 90 k-points, 2 steps): 4 s on one H100 GPU.", "r²SCAN single point with band energies, 2 runs (34 atoms, 24 k-points): 2.3 min (bands at 22 k-points) and 3.6 min (bands at 78 k-points) on 4 vCPUs.", "r²SCAN+SOC single point with band energies (34 atoms, 12 k-points, bands at 13 k-points): 74 s on 16 vCPUs (Intel Xeon).", "Together these used 82 vCPU-minutes and 4 s of an H100."]}}